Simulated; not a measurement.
{"series": "Ions by the loss of Cl from RuFₙCl, in the gas", "what_changes": "the number of F ligands, n", "about": "These values are gathered from the members' own records, and the series may have further members that aren't given here. A pair of members is compared in the methods that have both. The methods disagree on it if two put it in opposite orders, each by more than any stated margin, and it's otherwise too close to tell if one is within that margin. Signs are counted likewise. A percentage is null where the mean size is within the margin. Agreement between methods doesn't show that they're right.", "quantities": [{"quantity": "the threshold at 0 K of dissociative attachment, with the electron on what is lost, in eV", "methods_and_checks": ["A threshold is the least energy that an electron has to bring for the parts at rest, with no barrier or resonance calculated, and a negative one means that the step gives out energy. Single points in PySCF, in a triple-zeta basis with diffuse functions (quadruple zeta for CCSD(T)), on ωB97X-D3(BJ) structures, with a shared spin–orbit shift and, unless the value is vertical, zero-point energy. A member may never have been made. Each ion has the lowest form that any start reached. Other isomers weren't searched for, and may lie lower. Thresholds of attachment aren't checked against measurements."], "members": [{"member": "e⁻ + RuCl → Ru + Cl⁻", "note": "The spin–orbit shift, which is only rough for a transition metal's ions, is 0.16 eV for this value. One determinant may give only part of the spin–orbit lowering of the free Ru, so thresholds that produce it may be too high.", "ωB97M-V": 0.36, "PBE0-D3(BJ)": 0.17, "r²SCAN-D4": 0.19, "B2GP-PLYP-D3(BJ)": 0.16, "CCSD(T)": 0.12}, {"member": "e⁻ + RuFCl → RuF + Cl⁻", "ωB97M-V": 0.52, "PBE0-D3(BJ)": 0.79, "r²SCAN-D4": 0.93, "B2GP-PLYP-D3(BJ)": 0.73, "CCSD(T)": 0.84}, {"member": "e⁻ + RuF2Cl → RuF2 + Cl⁻", "ωB97M-V": -1.16, "PBE0-D3(BJ)": -1.0, "r²SCAN-D4": -0.81, "B2GP-PLYP-D3(BJ)": -1.13, "CCSD(T)": -1.18}, {"member": "e⁻ + RuF3Cl → RuF3 + Cl⁻", "note": "The singlet of RuF3Cl lies too close to its quintet to be sure of its spin.", "ωB97M-V": -1.38, "PBE0-D3(BJ)": -1.03, "r²SCAN-D4": -0.65, "B2GP-PLYP-D3(BJ)": -1.1, "CCSD(T)": -1.12}], "agreement": {"margin": 0.05, "all methods": {"on_each_member's_sign": {"agree": 4, "disagree": 0}, "on_each_pair's_order": {"agree": 5, "disagree": 1}}, "PBE0-D3(BJ) against ωB97M-V": {"on_each_member's_sign": {"agree": 4, "disagree": 0}, "on_each_pair's_order": {"agree": 5, "disagree": 0, "too_close_to_tell": 1}, "mean_difference": 0.147, "mean_absolute_difference_as_percent_of_the_mean_size": 28.4, "mean_absolute_difference_in_changes_between_members_as_percent_of_their_mean_size": 24.0}, "r²SCAN-D4 against ωB97M-V": {"on_each_member's_sign": {"agree": 4, "disagree": 0}, "on_each_pair's_order": {"agree": 5, "disagree": 1}, "mean_difference": 0.33, "mean_absolute_difference_as_percent_of_the_mean_size": 48.5, "mean_absolute_difference_in_changes_between_members_as_percent_of_their_mean_size": 38.2}, "B2GP-PLYP-D3(BJ) against ωB97M-V": {"on_each_member's_sign": {"agree": 4, "disagree": 0}, "on_each_pair's_order": {"agree": 5, "disagree": 0, "too_close_to_tell": 1}, "mean_difference": 0.08, "mean_absolute_difference_as_percent_of_the_mean_size": 21.1, "mean_absolute_difference_in_changes_between_members_as_percent_of_their_mean_size": 22.4}, "CCSD(T) against ωB97M-V": {"on_each_member's_sign": {"agree": 4, "disagree": 0}, "on_each_pair's_order": {"agree": 5, "disagree": 1}, "mean_difference": 0.08, "mean_absolute_difference_as_percent_of_the_mean_size": 24.6, "mean_absolute_difference_in_changes_between_members_as_percent_of_their_mean_size": 27.1}}}, {"quantity": "the threshold at 0 K of dissociative ionisation, in eV", "methods_and_checks": ["A threshold is the least energy that an electron has to bring for the parts at rest, with no barrier or resonance calculated, and a negative one means that the step gives out energy. Single points in PySCF, in a triple-zeta basis with diffuse functions (quadruple zeta for CCSD(T)), on ωB97X-D3(BJ) structures, with a shared spin–orbit shift and, unless the value is vertical, zero-point energy. A member may never have been made. Each ion has the lowest form that any start reached. Other isomers weren't searched for, and may lie lower. The check that follows covers only the members that are marked as within it. On 16 measured thresholds of dissociative ionisation (of halomethanes, three hydrides and three carbonyls), ωB97M-V is off by a mean of 0.25 eV (2.1%), which passes the limit of 3% that was set beforehand, as do its trends."], "members": [{"member": "e⁻ + RuCl → Ru⁺ + Cl + 2 e⁻", "note": "One determinant may give only part of the spin–orbit lowering of the free Ru⁺, so thresholds that produce it may be too high.", "ωB97M-V": 10.82, "PBE0-D3(BJ)": 11.0, "r²SCAN-D4": 11.27, "B2GP-PLYP-D3(BJ)": 10.82, "CCSD(T)": 10.85}, {"member": "e⁻ + RuFCl → RuF⁺ + Cl + 2 e⁻", "ωB97M-V": 12.43, "PBE0-D3(BJ)": 12.52, "r²SCAN-D4": 12.66, "B2GP-PLYP-D3(BJ)": 12.44, "CCSD(T)": 12.5}, {"member": "e⁻ + RuF2Cl → RuF2⁺ + Cl + 2 e⁻", "ωB97M-V": 12.72, "PBE0-D3(BJ)": 12.83, "r²SCAN-D4": 12.97, "B2GP-PLYP-D3(BJ)": 12.78, "CCSD(T)": 12.84}, {"member": "e⁻ + RuF3Cl → RuF3⁺ + Cl + 2 e⁻", "note": "The methods disagree on the spin of RuF3⁺: the quintet is lower in PBE0-D3(BJ) and r²SCAN-D4, by up to 0.10 eV. The relaxed RuF3⁺ is taken as the triplet in every method. The singlet of RuF3Cl lies too close to its quintet to be sure of its spin.", "ωB97M-V": 12.92, "PBE0-D3(BJ)": 13.09, "r²SCAN-D4": 13.26, "B2GP-PLYP-D3(BJ)": 12.99, "CCSD(T)": 13.1}], "agreement": {"margin": 0.05, "all methods": {"on_each_member's_sign": {"agree": 4, "disagree": 0}, "on_each_pair's_order": {"agree": 6, "disagree": 0}}, "PBE0-D3(BJ) against ωB97M-V": {"on_each_member's_sign": {"agree": 4, "disagree": 0}, "on_each_pair's_order": {"agree": 6, "disagree": 0}, "mean_difference": 0.137, "mean_absolute_difference_as_percent_of_the_mean_size": 1.1, "mean_absolute_difference_in_changes_between_members_as_percent_of_their_mean_size": 5.0}, "r²SCAN-D4 against ωB97M-V": {"on_each_member's_sign": {"agree": 4, "disagree": 0}, "on_each_pair's_order": {"agree": 6, "disagree": 0}, "mean_difference": 0.317, "mean_absolute_difference_as_percent_of_the_mean_size": 2.6, "mean_absolute_difference_in_changes_between_members_as_percent_of_their_mean_size": 11.4}, "B2GP-PLYP-D3(BJ) against ωB97M-V": {"on_each_member's_sign": {"agree": 4, "disagree": 0}, "on_each_pair's_order": {"agree": 6, "disagree": 0}, "mean_difference": 0.035, "mean_absolute_difference_as_percent_of_the_mean_size": 0.3, "mean_absolute_difference_in_changes_between_members_as_percent_of_their_mean_size": 3.9}, "CCSD(T) against ωB97M-V": {"on_each_member's_sign": {"agree": 4, "disagree": 0}, "on_each_pair's_order": {"agree": 6, "disagree": 0}, "mean_difference": 0.1, "mean_absolute_difference_as_percent_of_the_mean_size": 0.8, "mean_absolute_difference_in_changes_between_members_as_percent_of_their_mean_size": 7.6}}}, {"quantity": "the threshold at 0 K of dissociative attachment, with the electron on what remains, in eV", "methods_and_checks": ["A threshold is the least energy that an electron has to bring for the parts at rest, with no barrier or resonance calculated, and a negative one means that the step gives out energy. Single points in PySCF, in a triple-zeta basis with diffuse functions (quadruple zeta for CCSD(T)), on ωB97X-D3(BJ) structures, with a shared spin–orbit shift and, unless the value is vertical, zero-point energy. A member may never have been made. Each ion has the lowest form that any start reached. Other isomers weren't searched for, and may lie lower. Thresholds of attachment aren't checked against measurements."], "members": [{"member": "e⁻ + RuCl → Ru⁻ + Cl", "note": "ωB97M-V is 0.39 eV from CCSD(T) for this value, so the main value is unsure. The spin–orbit shift, which is only rough for a transition metal's ions, is 0.11 eV for this value. Its own record has more doubts.", "ωB97M-V": 3.0, "PBE0-D3(BJ)": 2.92, "r²SCAN-D4": 2.92, "B2GP-PLYP-D3(BJ)": 2.81, "CCSD(T)": 2.61}, {"member": "e⁻ + RuFCl → RuF⁻ + Cl", "ωB97M-V": 2.98, "PBE0-D3(BJ)": 3.06, "r²SCAN-D4": 3.05, "B2GP-PLYP-D3(BJ)": 2.91, "CCSD(T)": 2.8}, {"member": "e⁻ + RuF2Cl → RuF2⁻ + Cl", "ωB97M-V": 0.41, "PBE0-D3(BJ)": 0.7, "r²SCAN-D4": 0.88, "B2GP-PLYP-D3(BJ)": 0.38, "CCSD(T)": 0.34}, {"member": "e⁻ + RuF3Cl → RuF3⁻ + Cl", "note": "CCSD(T) is unsure, since its triples move it by 0.61 eV for this value. The singlet of RuF3Cl lies too close to its quintet to be sure of its spin.", "ωB97M-V": -0.78, "PBE0-D3(BJ)": -0.3, "r²SCAN-D4": 0.26, "B2GP-PLYP-D3(BJ)": -0.61, "CCSD(T)": -0.71}], "agreement": {"margin": 0.05, "all methods": {"on_each_member's_sign": {"agree": 3, "disagree": 1}, "on_each_pair's_order": {"agree": 5, "disagree": 0, "too_close_to_tell": 1}}, "PBE0-D3(BJ) against ωB97M-V": {"on_each_member's_sign": {"agree": 4, "disagree": 0}, "on_each_pair's_order": {"agree": 5, "disagree": 0, "too_close_to_tell": 1}, "mean_difference": 0.193, "mean_absolute_difference_as_percent_of_the_mean_size": 13.0, "mean_absolute_difference_in_changes_between_members_as_percent_of_their_mean_size": 13.6}, "r²SCAN-D4 against ωB97M-V": {"on_each_member's_sign": {"agree": 3, "disagree": 1}, "on_each_pair's_order": {"agree": 5, "disagree": 0, "too_close_to_tell": 1}, "mean_difference": 0.375, "mean_absolute_difference_as_percent_of_the_mean_size": 23.2, "mean_absolute_difference_in_changes_between_members_as_percent_of_their_mean_size": 27.0}, "B2GP-PLYP-D3(BJ) against ωB97M-V": {"on_each_member's_sign": {"agree": 4, "disagree": 0}, "on_each_pair's_order": {"agree": 5, "disagree": 0, "too_close_to_tell": 1}, "mean_difference": -0.03, "mean_absolute_difference_as_percent_of_the_mean_size": 6.4, "mean_absolute_difference_in_changes_between_members_as_percent_of_their_mean_size": 8.1}, "CCSD(T) against ωB97M-V": {"on_each_member's_sign": {"agree": 4, "disagree": 0}, "on_each_pair's_order": {"agree": 5, "disagree": 0, "too_close_to_tell": 1}, "mean_difference": -0.143, "mean_absolute_difference_as_percent_of_the_mean_size": 9.9, "mean_absolute_difference_in_changes_between_members_as_percent_of_their_mean_size": 10.7}}}]}